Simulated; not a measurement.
{"formula": "Sr8Ag3Au2", "space_group": "Cmmm", "property": "orbital make-up of the electronic states", "method": {"name": "r²SCAN, with Löwdin's projections of the states", "program": "our DFT code", "known_error": "In our tests on 61 crystals, our DFT code and VASP agreed within 0.05 eV on a centre and 1 point on a share nine times in ten, but another choice of orbitals often changes a share by 10 to 60% of itself, and typically moves a centre by 0.1 eV, or by 0.3 for an early metal's d and 0.7 for a metal's p."}, "notes": ["Our DFT code projects the states on free atoms' orbitals, made orthogonal by Löwdin's method, and our own script averages over energy, so counts and shares are approximate.", "A shell's centre is the mean energy of the middle 80% of its filled states, over all its element's atoms, and its marks are the means around their 10% and 90% points. Its count includes its share of the bonds, so a formally empty shell has one too.", "Energies are from the Fermi level, and states are counted down to −12 eV. A shell may have gaps between its marks, so its centre is a mean and needn't be a level. Weight in a distant band can pull a mark far out, and the centre too.", "Densities of states are of both spins, and are converged to about 5%, except beside narrow peaks and in dips. Those at the Fermi level are averaged over about 0.1 eV, so beside a steep edge they take in its tail.", "The rest of the states lies in shells that aren't named, such as most elements' outer s, or in no orbital, as between the atoms. Most metals' empty p shells aren't projected on, so their neighbours' counts and shares take in part of that weight.", "The empty d shell of Sr is projected on for the shares, and not for the counts.", "The d shell of Sr is wide enough to take in part of the neighbours' states, so its weight at the Fermi level can be too high.", "These states are calculated without spin–orbit coupling, which would split Au 5d."], "values": {"filled_shells": {"Ag 4d": {"electrons_per_atom": 9.9, "centre_eV": -5.09, "lower_mark_eV": -5.2, "upper_mark_eV": -4.8}, "Au 5d": {"electrons_per_atom": 9.9, "centre_eV": -4.77, "lower_mark_eV": -4.9, "upper_mark_eV": -4.7}}, "states_at_the_fermi_level_per_eV_per_atom": 0.85, "mean_states_per_eV_per_atom_in_ranges_from_the_fermi_level": {"−1.5 to 0 eV": 0.51, "−0.3 to 0 eV": 0.67, "0 to 0.3 eV": 1.07, "0 to 1.5 eV": 0.89}, "shares_at_the_fermi_level_percent": {"Sr 4d": 70, "Ag 4d": 1, "Au 5d": 1, "the rest": 29}, "states_at_the_fermi_level_per_eV_per_atom_of_its_element": {"Sr 4d": 0.97, "Ag 4d": 0.028, "Au 5d": 0.039}}, "structure": {"cell": {"a": 10.908, "b": 15.411, "c": 5.46}, "sites": [["Sr", "4i", 0, 0.1264, 0], ["Sr", "4i", 0, 0.374, 0], ["Sr", "8q", 0.2484, 0.3738, 0.5], ["Ag", "2c", 0.5, 0, 0.5], ["Ag", "4g", 0.2505, 0, 0], ["Au", "4j", 0, 0.2476, 0.5]], "relaxed_in": "r²SCAN", "starting_structure": "a calculated one from the Alexandria database"}, "ground_state": {"method": "r²SCAN", "program": "our DFT code", "energy_above_hull_meV_per_atom": 79, "magnetic_order": "none"}, "notes_on_the_results": {"notes": ["Within 1.5 eV of the Fermi level the density of states, per eV and atom and averaged over about 0.1 eV, is highest (1.11) at +0.15 eV. Within 1.5 eV of the Fermi level it is lowest (0.24) at −0.85 eV."]}, "run_times": {"this_property": ["Our DFT code, r²SCAN single point with density of states, 2 runs (13 atoms, 112 k-points, 768-point k-mesh for the density of states): 45 to 76 s each on 16 vCPUs.", "Of these, the runs added for the analysis of the shells (methods run: r²SCAN) used 20 vCPU-minutes.", "Of these, the runs added for the analysis of the Fermi level (methods run: r²SCAN) used 12 vCPU-minutes.", "A calculation may also rest on runs that weren't added for it."]}}